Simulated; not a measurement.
{"formula": "TiPd6Pt", "space_group": "P4/mmm", "property": "optical response and colour of a metal", "method": {"name": "r²SCAN", "program": "dft", "known_error": "In our tests on 21 metals, its reflectance near 633 nm missed the measured one by 4 percentage points in the median, but by 19 to 28 in copper, TiN and AuAl₂, and in an earlier test by 38 in VN."}, "notes": ["The spectrum is that of independent particles, without local fields or spin–orbit coupling. The free electrons' damping isn't calculated, but taken as 0.1 eV. The transitions between bands are smeared by 0.1 eV, and their lifetimes, which would smooth peaks and dips, are left out.", "A reflectance is a flat surface's at normal incidence, and the colour is that of its mirror reflection in daylight. They and ε are means over polarisations. The film is free-standing and has that mean ε, and the sunlight is AM1.5G. The sphere is far smaller than the wavelength, and a value for a range is a mean over photon energy.", "The lowest plasmon is taken as the first energy at which ε₁ rises through zero with an ε₂ under 2, or under 5 if that zero is sharp. The strongest peak of energy loss can lie far higher. Over 8 eV ε₁ often grazes zero, so the plasmon can be many eV wide, and another zero could have counted. Its energy hasn't been tested against measurement."], "values": {"unscreened_plasma_energy_of_free_electrons_eV": 4.14, "least_unscreened_plasma_energy_over_polarisations_eV": 3.9, "polarisation_of_plasmon_and_onset": "none, as they are those of the mean ε", "lowest_plasmon_eV": 8.3, "interband_onset_eV": null, "reflectance_percent": {"450 nm": 66, "550 nm": 68, "633 nm": 70, "650 nm": 70}, "permittivity_at_633_nm": {"ε1": -14, "ε2": 34}, "interband_ε2": {"0.5 eV": 99, "0.75 eV": 59, "1 eV": 42, "1.25 eV": 40, "1.5 eV": 56, "2 eV": 32, "3 eV": 16, "5 eV": 5.1}, "plasmonic_quality_−ε1/ε2_at_633_nm": 0.42, "colour_CIELAB": {"L*": 86, "a*": 0, "b*": 2, "C*": 2}, "sunlight_absorbed_by_an_opaque_piece_percent": 31, "daylight_through_a_10_nm_film_percent": 13, "width_of_hyperbolic_range_eV": 0.0, "absorption_of_a_small_sphere_in_water_um2_per_um3": {"400 to 700 nm": 10, "700 to 1350 nm": 2.9}, "mean_interband_ε2_from_800_to_2500_nm": 54}, "structure": {"cell": {"a": 5.524, "c": 3.906}, "sites": [["Ti", "1a", 0, 0, 0], ["Pd", "2f", 0, 0.5, 0], ["Pd", "4k", 0.2456, 0.2456, 0.5], ["Pt", "1c", 0.5, 0.5, 0]], "relaxed_in": "r²SCAN", "starting_structure": "a calculated one from the Alexandria database"}, "ground_state": {"method": "r²SCAN", "program": "dft", "energy_above_hull_meV_per_atom": 63, "magnetic_order": "none"}, "notes_on_the_results": {"notes": ["The free electrons' plasma energy is 4.14 eV (4.3 across c and 3.9 along c). The mean ε₁ first rises through zero at 1.10 eV, but with an ε₂ of 40 that is too damped to count as a plasmon. The lowest zero that is sharp, or has little loss, is the plasmon at 8.30 eV.", "Up to 8 eV, the mean ε₂ of the transitions between bands has a local peak of 56 at 1.5 eV. It is already over 1 at 0.3 eV, the lowest energy that is looked at, so no onset is given. A clear window, in which it stays under 1 just above the plasmon, is looked for only where the plasmon lies under 5 eV.", "At 633 nm, depending on the polarisation, it reflects 68% across c and 72% along c, a contrast of 4 points.", "The absorption of a small sphere of it in water has no strong, clear peak between 0.5 and 5 eV, but rises to 104 μm² per μm³ by 5 eV. The sphere's plasmon needs ε₁ near −3.5 and a small ε₂.", "From 0.91 eV to 1.15 eV, ε₁ is negative for one polarisation and positive for another, and that is the widest of several such stretches. But to count as hyperbolic it has to be larger in size than ε₂ in both, and no such range is 0.05 eV wide. Within that stretch it comes nearest at 1.07 eV, where ε is −5.3 + 40i across c and 5.9 + 43i along c."]}, "run_times": {"this_property": ["r²SCAN single point with independent-particle optics (8 atoms, 504 k-points, 252-point k-mesh for the optics, 148 bands, k·p interpolation between the k-points): 92 s on 4 vCPUs (AMD EPYC)."]}}